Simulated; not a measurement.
{"formula": "CaTi2O5", "space_group": "Pmmn", "property": "large polarons", "method": {"name": "r²SCAN, by Fröhlich's model and Feynman's solution of it, from the band masses, the Born charges and the vibrations at Γ", "program": "dft", "known_error": "In our tests on six simple semiconductors and halides, the electrons' coupling lay within 20% of the value that follows from measurements in five (listed by Devreese, arXiv:cond-mat/0004497) and was half of it in CuCl (whose measured phonon we took from memory), and holes, edges of d or f bands and compounds of Pb, Bi or Po weren't tested."}, "notes": ["Masses are in electron masses, at the polar phonons' energy from each band edge, and α is the Fröhlich coupling. The model leaves out short-range forces, which can trap a carrier whatever its α.", "Here k is in the reciprocal vectors of the cell that is given.", "The remaining notes are on the crystal's structure and ground state.", "In a wide-gap oxide of Ti, V, Nb, Ta, Mo or W, the gap in r²SCAN is typically 0 to 15% below the measured edge of absorption, by our tests."], "values": {"electron_frohlich_coupling": 2.8, "electron_polaron_binding_meV": 225, "electron_polaron_mass_m_e": 2.8, "hole_frohlich_coupling": null, "hole_polaron_binding_meV": null, "hole_polaron_mass_m_e": null, "mean_longitudinal_polar_phonon_meV": 79}, "structure": {"origin_choice": 2, "cell": {"a": 3.607, "b": 11.599, "c": 4.902}, "sites": [["Ca", "2a", 0.25, 0.25, 0.1376], ["Ti", "4e", 0.25, 0.5982, 0.394], ["O", "2b", 0.25, 0.75, 0.54], ["O", "4e", 0.25, 0.0757, 0.4676], ["O", "4e", 0.25, 0.6271, 0.0525]], "relaxed_in": "r²SCAN", "starting_structure": "a calculated one from the Materials Project"}, "ground_state": {"method": "r²SCAN", "program": "dft", "energy_above_hull_meV_per_atom": 24, "magnetic_order": "none"}, "notes_on_the_results": {"notes": ["ε∞ is 3.98 and ε₀ is 11.8, and 1/ε∞ − 1/ε₀, as a mean over directions, is 0.165. The longitudinal polar modes that screen most lie between 44 and 116 meV.", "Electrons, at Γ: the conductivity mass is 1.3, and α uses ⟨√m⟩² = 1.6. Summed over the polar modes, α is 2.80, and with a mean phonon of 77 meV the length √(ħ/2mω) is 5.6 Å. That is only a few atomic spacings, so the model's values are rough, and the carrier may well trap itself and hop. The polaron is bound by 225 meV, and its mass is 2.8. With the band's anisotropy, the coupling is taken to add to the polaron's mass as α = 3.48 would in a round band. By direction and band, the masses run from about 0.79 to 11 or more, so one mass stands for them only roughly.", "Holes, at Γ: the conductivity mass is 2.2, and α uses ⟨√m⟩² = 3.1. Summed over the polar modes, α is 3.89, and with a mean phonon of 78 meV the length √(ħ/2mω) is 3.9 Å. The polaron is bound by 321 meV, and its mass is 13. With the band's anisotropy, the coupling is taken to add to the polaron's mass as α = 5.68 would in a round band. By direction and band, the masses run from about 0.89 to 14 or more, so one mass stands for them only roughly. The polaron's mass is unsure, since at so strong a coupling it rises steeply with any error in α, and the carrier may trap itself. None of these numbers for the holes counts as a value, since in r²SCAN another valley at the zone-boundary point k = (0, 0, 0.5), or a flat stretch of the band, lies within 0.05 eV of their edge, and the model leaves that out.", "The remaining notes are on the crystal's structure and ground state.", "The crystal lies 24 meV per atom above another structure of this formula, one built by analogy with a form of CaGe₂O₅, in space group Pbam."]}, "run_times": {"this_property": ["r²SCAN DFPT Γ-point phonons, permittivity and Born charges with their ground state (16 atoms, 48 k-points, further k-points of its own for the field's response): 61 s on 4 vCPUs (Intel Xeon 6975P-C).", "r²SCAN single point with band energies, 4 runs (16 atoms, 48 k-points): from 11 s (bands at 27 k-points) to 17 s (bands at 56 k-points) on 4 vCPUs (AMD EPYC), summing to 53 s.", "Together these used 7.6 vCPU-minutes."]}}